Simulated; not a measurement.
{"formula": "Ta6FeGa2", "space_group": "P-62m", "property": "orbital make-up of the electronic states", "method": {"name": "r²SCAN, with Löwdin's projections of the states", "program": "our DFT code", "known_error": "In our tests on 61 crystals, our DFT code and VASP agreed within 0.05 eV on a centre and 1 point on a share nine times in ten, but another choice of orbitals often changes a share by 10 to 60% of itself, and typically moves a centre by 0.1 eV, or by 0.3 for an early metal's d and 0.7 for a metal's p."}, "notes": ["Our DFT code projects the states on free atoms' orbitals, made orthogonal by Löwdin's method, and our own script averages over energy, so counts and shares are approximate.", "A shell's centre is the mean energy of the middle 80% of its filled states, over all its element's atoms, and its marks are the means around their 10% and 90% points. Its count includes its share of the bonds, so a formally empty shell has one too.", "Energies are from the Fermi level, and states are counted down to −12 eV, or −17 for Ta 5d, Ga 4s and Ga 4p. A shell may have gaps between its marks, so its centre is a mean and needn't be a level. Weight in a distant band can pull a mark far out, and the centre too.", "Densities of states are of both spins, and are converged to about 5%, except beside narrow peaks and in dips. Those at the Fermi level are averaged over about 0.1 eV, so beside a steep edge they take in its tail.", "The rest of the states lies in shells that aren't named, such as most elements' outer s, or in no orbital, as between the atoms. Most metals' empty p shells aren't projected on, so their neighbours' counts and shares take in part of that weight.", "These states are calculated without spin–orbit coupling, which would split Ta 5d.", "The remaining notes are on the crystal's structure and ground state.", "r²SCAN puts the magnetic metals Cr, Fe and Co too low in energy beside many of their compounds, so one that has been made can seem unstable, most of all where that element is among its competing phases."], "caution": "The crystal's structure or ground state is in some doubt; see the notes after the results.", "values": {"filled_shells": {"Ta 5d": {"electrons_per_atom": 4.0, "centre_eV": -2.18, "lower_mark_eV": -4.8, "upper_mark_eV": -0.5}, "Fe 3d": {"electrons_per_atom": 6.8, "centre_eV": -2.31, "lower_mark_eV": -3.7, "upper_mark_eV": -0.7}, "Ga 4s": {"electrons_per_atom": 1.1, "centre_eV": -7.3, "lower_mark_eV": -9.1, "upper_mark_eV": -3.4}, "Ga 4p": {"electrons_per_atom": 2.5, "centre_eV": -3.06, "lower_mark_eV": -6.2, "upper_mark_eV": -1.0}}, "states_at_the_fermi_level_per_eV_per_atom": 0.45, "mean_states_per_eV_per_atom_in_ranges_from_the_fermi_level": {"−1.5 to 0 eV": 0.91, "−0.3 to 0 eV": 0.54, "0 to 0.3 eV": 0.51, "0 to 1.5 eV": 0.58}, "shares_at_the_fermi_level_percent": {"Ta 5d": 73, "Fe 3d": 16, "Ga 4p": 4, "the rest": 6}, "states_at_the_fermi_level_per_eV_per_atom_of_its_element": {"Ta 5d": 0.5, "Fe 3d": 0.65, "Ga 4s": 0.007, "Ga 4p": 0.09}}, "structure": {"cell": {"a": 7.205, "c": 3.293}, "sites": [["Ta", "3f", 0.407, 0, 0], ["Ta", "3g", 0.7466, 0, 0.5], ["Fe", "1a", 0, 0, 0], ["Ga", "2d", "1/3", "2/3", 0.5]], "relaxed_in": "r²SCAN", "starting_structure": "a calculated one from the Open Quantum Materials Database"}, "ground_state": {"method": "r²SCAN", "program": "our DFT code", "energy_above_hull_meV_per_atom": 30, "magnetic_order": "ferromagnetic", "kind_of_order_is_decided_in_this_method": false}, "notes_on_the_results": {"notes": ["Within 1.5 eV of the Fermi level the density of states, per eV and atom and averaged over about 0.1 eV, is highest (1.24) at −0.85 eV. Within 1.5 eV of the Fermi level it is lowest (0.44) at +1.00 eV.", "The remaining notes are on the crystal's structure and ground state.", "The magnetic order is undecided, since the lowest states are too close to rank with confidence. DFT often gives a metal weak moments that the real one lacks, so this one's may not be real."]}, "run_times": {"this_property": ["Our DFT code, r²SCAN single point with density of states (9 atoms, 396 k-points, 2,420-point k-mesh for the density of states, spin-polarised): 59 s on 16 vCPUs (AMD EPYC)."]}}